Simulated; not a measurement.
{"material": "amorphous Hf₀.₇Sc₀.₃O₁.₈₅ on 4H-SiC", "family": "amorphous insulators on GaN and silicon carbide", "design": {"channel": "4H-SiC", "host": "Hf", "guest": "Sc", "share": 0.3, "nitrogen": 0}, "what": "one cell of amorphous Hf₀.₇Sc₀.₃O₁.₈₅", "formula": "Hf24Sc10O63", "method": "Quenched from the melt with the learned potential PET-MAD, which also gave the vibrations, and relaxed with its cell in r²SCAN (our DFT code). The gap with vibrations is from one snapshot, so its difference from the gap at rest is noisy. A gap is at Γ. It passes over one filled level for every 20 anions, and up to as many empty ones that are spread over fewer than ten atoms. The optical permittivity is from r²SCAN in VASP.", "check_against_measurements": {"summary": "Barriers for holes were compared with 18 photoemission values from three groups, mostly of simple oxides on GaN. A change of insulator within one group's values was 0.63 eV off, against 1.03 eV for predicting no change, but among the metal oxides alone it was hardly better than predicting no change. Barriers for electrons failed the same check (1.6 eV off, no better than no change), and oxynitrides, the interface's own dipole and the other properties are unchecked.", "properties": {"barrier for holes": {"bar": "missed, with an error in a change of 0.63 eV, where 0.5 was allowed and predicting no change gives 1.03", "least_change_taken_as_resolved": "0.65 eV"}}, "failed": {"barrier for electrons": "an error in a change of 1.63 eV, against a bar of 0.50 and 1.60 for predicting no change"}}, "known_limit": "Against 12 measured cases on GaN and SiC, ten of this method's conduction edges were within about 0.8 eV, as often high as low. MgO's was about 3 eV too low, and that of an oxide of Al and Ti 1.5 eV too high. So a change in the barrier for electrons between insulators was no better than predicting none.", "caveats": ["By our own rule, a cell is partly crystallised if its cations' strongest Bragg peak is over half a perfect crystal's. Glassy ones have 0.15 to 0.4 of it, and some lie between.", "The hybrid's gaps of these glasses can miss those of real films by about 2 eV either way. Silica's is 9.9 eV against a measured 8.9 (Afanas'ev and Stesmans, 2000), and MgO's barriers on GaN are 2.3 eV for holes and 0.1 for electrons, against a measured 1.2 and 2.8 (Supardan and colleagues, 2019)."], "quench_ps": 14.1, "partly_crystallised": false, "density_g_cm3": 7.33, "optical_permittivity_zz": 3.982, "gap_ev": {"r2scan": 4.669, "hse06": 5.815, "dielectric_dependent_pbe0": 6.581, "dielectric_dependent_pbe0_with_vibrations": 6.257}, "cations": {"Hf": {"anions_around": 6.292, "median_bond_angstrom": 2.085}, "Sc": {"anions_around": 5.9, "median_bond_angstrom": 2.119}}, "largest_force_left_ev_angstrom": 0.042, "structure_from_learned_potential": {"lattice_angstrom": [[10.928, 0.0, 0.0], [0.0, 10.928, 0.0], [0.0, 0.0, 10.928]], "sites_fractional": [["O", 0.053, 0.1909, 0.9328], ["Hf", 0.5686, 0.7214, 0.8414], ["Hf", 0.4724, 0.4835, 0.621], ["Hf", 0.2243, 0.3176, 0.5558], ["O", 0.2301, 0.0157, 0.019], ["O", 0.4717, 0.8042, 0.9873], ["O", 0.7337, 0.0648, 0.1611], ["Hf", 0.0687, 0.015, 0.9202], ["O", 0.5071, 0.9725, 0.176], ["Sc", 0.6263, 0.9524, 0.0309], ["O", 0.5591, 0.587, 0.984], ["O", 0.5109, 0.7057, 0.2171], ["Hf", 0.4797, 0.8343, 0.5777], ["O", 0.3424, 0.4202, 0.4179], ["O", 0.6313, 0.5189, 0.3219], ["O", 0.7666, 0.0038, 0.6332], ["O", 0.6324, 0.2169, 0.6973], ["Sc", 0.8999, 0.9965, 0.2054], ["O", 0.1832, 0.8974, 0.8177], ["O", 0.8284, 0.2667, 0.4954], ["O", 0.6675, 0.8746, 0.8613], ["Hf", 0.7566, 0.3481, 0.6471], ["O", 0.7695, 0.8918, 0.3359], ["Hf", 0.6962, 0.3485, 0.3572], ["O", 0.8837, 0.39, 0.3047], ["Sc", 0.7029, 0.6692, 0.2201], ["Hf", 0.3873, 0.8579, 0.257], ["O", 0.2907, 0.8554, 0.5457], ["O", 0.2964, 0.7008, 0.3411], ["Sc", 0.4529, 0.5741, 0.3387], ["O", 0.4507, 0.6448, 0.5209], ["O", 0.179, 0.2338, 0.3375], ["O", 0.5939, 0.5228, 0.7504], ["O", 0.7337, 0.8117, 0.0979], ["Sc", 0.1275, 0.7135, 0.2279], ["Hf", 0.1862, 0.5375, 0.791], ["O", 0.7481, 0.6608, 0.8696], ["O", 0.2855, 0.5151, 0.6309], ["O", 0.3967, 0.3188, 0.6517], ["Hf", 0.7072, 0.483, 0.9345], ["O", 0.2765, 0.7693, 0.1197], ["O", 0.1322, 0.3635, 0.726], ["O", 0.945, 0.9315, 0.0231], ["Hf", 0.3511, 0.9176, 0.906], ["Hf", 0.7394, 0.2268, 0.0497], ["Hf", 0.6474, 0.0386, 0.7679], ["Hf", 0.9519, 0.5303, 0.418], ["O", 0.5142, 0.0131, 0.6279], ["O", 0.2506, 0.2876, 0.121], ["Hf", 0.9181, 0.0894, 0.5961], ["O", 0.7228, 0.0909, 0.9281], ["O", 0.5051, 0.8902, 0.4024], ["O", 0.9888, 0.0082, 0.7526], ["O", 0.1343, 0.6741, 0.6831], ["O", 0.0438, 0.9313, 0.5324], ["Sc", 0.9713, 0.4997, 0.0906], ["Hf", 0.5016, 0.1878, 0.5615], ["O", 0.0723, 0.6755, 0.4231], ["O", 0.0057, 0.1497, 0.196], ["O", 0.6289, 0.3249, 0.9495], ["O", 0.0842, 0.1773, 0.5393], ["O", 0.6616, 0.2957, 0.1958], ["O", 0.7973, 0.5731, 0.081], ["Hf", 0.9208, 0.8264, 0.4123], ["Sc", 0.2429, 0.6736, 0.5177], ["Hf", 0.3972, 0.635, 0.0595], ["O", 0.2607, 0.9891, 0.2981], ["O", 0.5967, 0.174, 0.4039], ["O", 0.9017, 0.7557, 0.5838], ["O", 0.9131, 0.0696, 0.3981], ["O", 0.0815, 0.4067, 0.4616], ["O", 0.0576, 0.4869, 0.9204], ["O", 0.8302, 0.4578, 0.784], ["O", 0.0961, 0.5129, 0.2284], ["O", 0.5984, 0.3798, 0.5276], ["O", 0.3695, 0.5055, 0.1846], ["Hf", 0.7993, 0.6531, 0.6892], ["Hf", 0.993, 0.2354, 0.3694], ["Hf", 0.9868, 0.3291, 0.8441], ["Sc", 0.1948, 0.1287, 0.1714], ["O", 0.8548, 0.6635, 0.3299], ["O", 0.8262, 0.5152, 0.5559], ["O", 0.8678, 0.3544, 0.0029], ["O", 0.6411, 0.7431, 0.6545], ["O", 0.0105, 0.6813, 0.0777], ["O", 0.3151, 0.5881, 0.9025], ["Hf", 0.0501, 0.8361, 0.6947], ["Hf", 0.8713, 0.7566, 0.9886], ["O", 0.3221, 0.1509, 0.5229], ["Hf", 0.2382, 0.3969, 0.2592], ["O", 0.0234, 0.8639, 0.2656], ["Sc", 0.6287, 0.012, 0.315], ["Sc", 0.2097, 0.0173, 0.4724], ["O", 0.9345, 0.7555, 0.8113], ["O", 0.8867, 0.2339, 0.7194], ["O", 0.483, 0.032, 0.8851], ["O", 0.4227, 0.8046, 0.7565]]}, "structure_after_r2scan": {"lattice_angstrom": [[10.745, -0.023, -0.059], [-0.023, 10.914, -0.09], [-0.059, -0.09, 11.092]], "sites_fractional": [["O", 0.0565, 0.1935, 0.9333], ["Hf", 0.5675, 0.7221, 0.8409], ["Hf", 0.4729, 0.4851, 0.6152], ["Hf", 0.2216, 0.3164, 0.5573], ["O", 0.2298, 0.0159, 0.0187], ["O", 0.4728, 0.8056, 0.9871], ["O", 0.7335, 0.0641, 0.1628], ["Hf", 0.0683, 0.0173, 0.9164], ["O", 0.5082, 0.9707, 0.1791], ["Sc", 0.6259, 0.9543, 0.0326], ["O", 0.5596, 0.5895, 0.9817], ["O", 0.5138, 0.7073, 0.2166], ["Hf", 0.4792, 0.837, 0.5804], ["O", 0.3504, 0.4236, 0.4162], ["O", 0.6338, 0.52, 0.3239], ["O", 0.7613, 0.0045, 0.6353], ["O", 0.6341, 0.2189, 0.7007], ["Sc", 0.899, 0.9862, 0.1975], ["O", 0.1833, 0.8999, 0.8156], ["O", 0.8294, 0.2606, 0.4964], ["O", 0.6703, 0.8767, 0.8625], ["Hf", 0.7604, 0.3463, 0.6455], ["O", 0.7612, 0.8737, 0.3269], ["Hf", 0.692, 0.3473, 0.3587], ["O", 0.8799, 0.3814, 0.3098], ["Sc", 0.7076, 0.6795, 0.2196], ["Hf", 0.3877, 0.8585, 0.2607], ["O", 0.2869, 0.8558, 0.5479], ["O", 0.2967, 0.7041, 0.3428], ["Sc", 0.4544, 0.577, 0.3376], ["O", 0.4493, 0.6475, 0.5203], ["O", 0.1762, 0.2325, 0.3373], ["O", 0.5895, 0.5244, 0.7496], ["O", 0.7409, 0.8154, 0.0944], ["Sc", 0.1288, 0.7111, 0.2296], ["Hf", 0.1879, 0.5393, 0.7876], ["O", 0.7492, 0.6597, 0.8662], ["O", 0.284, 0.5144, 0.6282], ["O", 0.3977, 0.3204, 0.6494], ["Hf", 0.7061, 0.4831, 0.9325], ["O", 0.2777, 0.7697, 0.1232], ["O", 0.1324, 0.3619, 0.7244], ["O", 0.9482, 0.931, 0.0188], ["Hf", 0.3507, 0.9179, 0.9067], ["Hf", 0.7381, 0.231, 0.0561], ["Hf", 0.6466, 0.0422, 0.7741], ["Hf", 0.9525, 0.5275, 0.416], ["O", 0.5094, 0.0151, 0.6362], ["O", 0.2565, 0.2853, 0.1289], ["Hf", 0.9143, 0.0875, 0.594], ["O", 0.7239, 0.0958, 0.9335], ["O", 0.5044, 0.8945, 0.4075], ["O", 0.9893, 0.0099, 0.749], ["O", 0.1346, 0.6747, 0.683], ["O", 0.0406, 0.9329, 0.5309], ["Sc", 0.9758, 0.5032, 0.084], ["Hf", 0.5021, 0.1864, 0.5645], ["O", 0.0725, 0.6761, 0.4255], ["O", 0.0031, 0.1423, 0.1968], ["O", 0.6244, 0.3281, 0.9605], ["O", 0.0809, 0.176, 0.5349], ["O", 0.6527, 0.2898, 0.2014], ["O", 0.7994, 0.5765, 0.0762], ["Hf", 0.9191, 0.8251, 0.4109], ["Sc", 0.2421, 0.6718, 0.5171], ["Hf", 0.3985, 0.6361, 0.0605], ["O", 0.2598, 0.9895, 0.2992], ["O", 0.5951, 0.1717, 0.4087], ["O", 0.898, 0.7573, 0.5805], ["O", 0.9027, 0.0601, 0.395], ["O", 0.0879, 0.4092, 0.4589], ["O", 0.0597, 0.4897, 0.9159], ["O", 0.83, 0.4545, 0.7844], ["O", 0.0913, 0.5116, 0.2307], ["O", 0.6015, 0.3785, 0.5294], ["O", 0.3626, 0.5116, 0.1851], ["Hf", 0.8009, 0.654, 0.6884], ["Hf", 0.9879, 0.2271, 0.3681], ["Hf", 0.9887, 0.3285, 0.8437], ["Sc", 0.1967, 0.1266, 0.1736], ["O", 0.8608, 0.6585, 0.3244], ["O", 0.8324, 0.5135, 0.5574], ["O", 0.8689, 0.3553, 0.0028], ["O", 0.6405, 0.7433, 0.656], ["O", 0.0162, 0.6833, 0.0741], ["O", 0.3147, 0.595, 0.9016], ["Hf", 0.051, 0.8383, 0.6901], ["Hf", 0.8743, 0.7559, 0.9827], ["O", 0.3205, 0.1504, 0.5226], ["Hf", 0.238, 0.3963, 0.2642], ["O", 0.0236, 0.8604, 0.2673], ["Sc", 0.6315, 0.0119, 0.3166], ["Sc", 0.208, 0.0154, 0.4709], ["O", 0.9356, 0.7581, 0.8065], ["O", 0.8899, 0.2323, 0.7181], ["O", 0.4838, 0.0337, 0.8895], ["O", 0.4222, 0.8073, 0.7567]]}, "run_times": ["r²SCAN and HSE06 on the channel's crystal in our DFT code (8 atoms): 8 s on 16 vCPUs (Intel Xeon).", "melt, quench and vibrations of the glass with PET-MAD, 6 runs (97 atoms): 1,925 to 2,149 s each on 4 vCPUs (AMD EPYC).", "r²SCAN relaxation of the glass in our DFT code, 6 runs (97 atoms): 108 to 354 s each on 16 vCPUs (AMD EPYC, Intel Xeon).", "levels of the glass in our DFT code, once with HSE06 and twice with dielectric-dependent PBE0, 6 runs (97 atoms): 325 to 1,279 s each on 16 vCPUs (AMD EPYC, Intel Xeon).", "melt and quench of the insulator on the channel with PET-MAD, 10 runs (274 atoms): 1,068 to 1,601 s each on 16 vCPUs (AMD EPYC).", "r²SCAN relaxation of the stack in our DFT code, 10 runs (370 atoms): 255 to 606 s each on 16 vCPUs (Intel Xeon)."]}